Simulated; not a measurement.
{"formula": "BiHgN", "space_group": "C2/m", "property": "electric field gradients and quadrupole couplings", "method": {"name": "r²SCAN+rVV10", "program": "dft", "known_error": "These runs use's own PAW data, which differ from the ground state's."}, "notes": ["Spin–orbit coupling is left out, which can move the gradients at and beside Bi and Hg. In our tests it moved some heavy elements' by next to nothing, and Bi's in Bi₂Se₃ by over half.", "We haven't compared a gradient at Hg with measurement, so the known error doesn't cover it."], "caution": "Some of these results are doubtful; see the notes after them.", "structure": {"cell": {"a": 8.692, "b": 5.027, "c": 8.967, "beta": 108.29}, "sites": [["Bi", "4i", 0.0618, 0, 0.1754], ["Hg", "4i", 0.2713, 0, 0.8219], ["N", "4i", 0.4382, 0, 0.5036]], "relaxed_in": "r²SCAN+rVV10", "starting_structure": "a calculated one from the Open Quantum Materials Database"}, "values": {"sites": {"Bi": {"Vzz_1e21_V_per_m2": 15.6, "asymmetry": 0.03, "Vzz_axis": "towards a neighbouring Bi", "isotope": "209Bi", "quadrupole_coupling_size_MHz": 160, "highest_NQR_line_MHz": 26.6}, "Hg": {"Vzz_1e21_V_per_m2": 45.9, "asymmetry": 0.04, "isotope": "201Hg", "quadrupole_coupling_size_MHz": 429, "highest_NQR_line_MHz": 215}, "N": {"Vzz_1e21_V_per_m2": -11.4, "asymmetry": 0.03, "isotope": "14N", "quadrupole_coupling_size_MHz": 5.63, "highest_NQR_line_MHz": 4.27}}}, "ground_state": {"method": "r²SCAN+rVV10", "program": "dft", "energy_above_hull_meV_per_atom": 152, "magnetic_order": "none"}, "notes_on_the_results": {"notes": ["The gradients are for atoms at rest. Vzz is the tensor's principal value of largest size. A coupling is the size of eQVzz/h, for the isotope's tabulated quadrupole moment Q (Stone, IAEA, INDC(NDS)-0833, 2021, and for Bi arXiv:2503.19488).", "By Löwdin's projections in the DFT code, Bi's p orbital along the axis of Vzz holds 1.04 electrons, and the two across it 1.32 each on average. These counts move charge from anions to cations, so they compare only between sites with like neighbours, and to about 0.03 electron. In our tests such counts followed large changes of a gradient, but not always those of about 10%.", "At Hg and N, a coarser mesh of k-points may change the gradient by up to a quarter, or by 0.04 × 10²¹ V/m² where it is small.", "The remaining notes are on the crystal's structure and ground state.", "The crystal's relaxation began in space group P-1 with 6 atoms in the primitive cell, and ended within 0.03 Å of the higher symmetry of space group C2/m.", "The ground state's bands, in r²SCAN+rVV10, touch or overlap only slightly, and that functional can close a real gap."]}, "run_times": {"this_property": ["r²SCAN+rVV10 single point with electric field gradients (6 atoms, 2,048 k-points): 38 s on 16 vCPUs (Intel Xeon).", "r²SCAN+rVV10 single point with electric field gradients on a coarser k-mesh as a check (6 atoms, 1,092 k-points): 80 s on 4 vCPUs (Intel Xeon).", "r²SCAN+rVV10 single point (6 atoms, 500 k-points): 16 s on 16 vCPUs (AMD EPYC).", "Together these used 20 vCPU-minutes."]}}